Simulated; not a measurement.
{"formula": "Na4PaPu3S8", "space_group": "R-3m", "property": "orbital make-up of the electronic states", "method": {"name": "r²SCAN, with Löwdin's projections of the states", "program": "our DFT code", "known_error": "In our tests on 61 crystals, our DFT code and VASP agreed within 0.05 eV on a centre and 1 point on a share nine times in ten, but another choice of orbitals often changes a share by 10 to 60% of itself, and typically moves a centre by 0.1 eV, or by 0.3 for an early metal's d and 0.7 for a metal's p."}, "notes": ["Our DFT code projects the states on free atoms' orbitals, made orthogonal by Löwdin's method, and our own script averages over energy, so counts and shares are approximate.", "A shell's centre is the mean energy of the middle 80% of its filled states, over all its element's atoms, and its marks are the means around their 10% and 90% points. Its count includes its share of the bonds, so a formally empty shell has one too.", "Energies are from the Fermi level, and states are counted down to −12 eV, or −17 for Pa 6d, Pu 6d and S 3p. A shell may have gaps between its marks, so its centre is a mean and needn't be a level. Weight in a distant band can pull a mark far out, and the centre too.", "In reality the 5f states of Pa and Pu are much changed by spin–orbit coupling and by correlation, which are left out, so their figures are only a rough guide.", "Densities of states are of both spins, and are converged to about 5%, except beside narrow peaks and in dips. Those at the Fermi level are averaged over about 0.1 eV, so beside a steep edge they take in its tail.", "The rest of the states lies in shells that aren't named, such as most elements' outer s, or in no orbital, as between the atoms. Most metals' empty p shells aren't projected on, so their neighbours' counts and shares take in part of that weight.", "The d shells of Pa and Pu are wide enough to take in part of the neighbours' states, so their weight in the filled states and at the Fermi level can be too high.", "The remaining notes are on the crystal's structure and ground state.", "Few compounds of Pa have been made, so a missing competing phase is likelier than usual.", "A partly filled 5f shell has several states in r²SCAN, and a calculation can end in one that is up to 0.1 eV per atom above the lowest, with another gap and another ranking of the magnetic orders.", "The ground state's moments on protactinium and plutonium are the spins alone, without the orbital moments that spin–orbit coupling brings. The real moments on protactinium and plutonium, and their order, may be quite different, or they may vanish.", "r²SCAN can give a metal moments that are too large, or that the real one lacks, and can choose the wrong order."], "caution": "The crystal's structure or ground state is in some doubt; see the notes after the results.", "values": {"filled_shells": {"Pa 6d": {"electrons_per_atom": 2.3, "centre_eV": null, "lower_mark_eV": null, "upper_mark_eV": -3.2}, "Pa 5f": {"electrons_per_atom": 1.8, "centre_eV": -1.56, "lower_mark_eV": -3.9, "upper_mark_eV": -0.3}, "Pu 6d": {"electrons_per_atom": 1.9, "centre_eV": null, "lower_mark_eV": null, "upper_mark_eV": -3.1}, "Pu 5f": {"electrons_per_atom": 5.5, "centre_eV": -0.98, "lower_mark_eV": -2.3, "upper_mark_eV": -0.4}, "S 3p": {"electrons_per_atom": 4.7, "centre_eV": -3.9, "lower_mark_eV": -5.0, "upper_mark_eV": -3.0}}, "states_at_the_fermi_level_per_eV_per_atom": 0.63, "mean_states_per_eV_per_atom_in_ranges_from_the_fermi_level": {"−1.5 to 0 eV": 0.71, "−0.3 to 0 eV": 0.21, "0 to 0.3 eV": 0.44, "0 to 1.5 eV": 0.84}, "shares_at_the_fermi_level_percent": {"Pu 5f": 77, "Pa 5f": 11, "Pu 6d": 7, "Pa 6d": 2, "S 3p": 2, "the rest": 2}, "states_at_the_fermi_level_per_eV_per_atom_of_its_element": {"Pa 6d": 0.18, "Pa 5f": 1.12, "Pu 6d": 0.23, "Pu 5f": 2.6, "S 3p": 0.022}}, "structure": {"cell": {"a": 8.189, "c": 19.787}, "sites": [["Na", "3a", 0, 0, 0], ["Na", "9e", 0.5, 0, 0], ["Pa", "3b", 0, 0, 0.5], ["Pu", "9d", 0.5, 0, 0.5], ["S", "6c", 0, 0, 0.2443], ["S", "18h", 0.1624, 0.8376, 0.5771]], "relaxed_in": "r²SCAN", "starting_structure": "a calculated one from the Alexandria database"}, "ground_state": {"method": "r²SCAN", "program": "our DFT code", "energy_above_hull_meV_per_atom": 3, "magnetic_order": "ferromagnetic", "kind_of_order_is_decided_in_this_method": false}, "notes_on_the_results": {"notes": ["Part of Pa 6d lies far down, among the s bands, which pull its lower mark down to −13.7 eV, and can pull its centre too, which comes out at −5.78 eV, so neither is given as a value.", "Part of Pu 6d lies far down, among the s bands, which pull its lower mark down to −13.6 eV, and can pull its centre too, which comes out at −5.79 eV, so neither is given as a value.", "Within 1.5 eV of the Fermi level the density of states, per eV and atom and averaged over about 0.1 eV, is highest (1.45) at +1.25 eV. Unaveraged, it is under 0.002, as in a gap or a very light band, from about −0.32 to −0.07 eV.", "The remaining notes are on the crystal's structure and ground state.", "The magnetic order is undecided, since the lowest states are too close to rank with confidence.", "The ground state's Fermi level lies less than 0.1 eV above a gap of about 0.3 eV, with 1 electron between them for every 16 atoms. r²SCAN puts the filled 5f levels of protactinium and plutonium too high and the empty ones too low, which can close a gap, and then makes its magnetic order unreliable."]}, "run_times": {"this_property": ["Our DFT code, r²SCAN single point with density of states (16 atoms, 6×6×6 k-mesh, 10×10×10 k-mesh for the density of states, spin-polarised): 73 s on 16 vCPUs (AMD EPYC)."]}}